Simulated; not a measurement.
{"series": "XPS lines: Impurities in place of O at interface 1, in a stack of amorphous Al₂O₃ between W(110) electrodes with 6.2 more O per nm², by the element", "what_changes": "the element. The atom with the hole differs too, as each member says", "about": "These values are gathered from the members' own records, and the series may have further members that aren't given here. A pair of members is compared in the methods that have both. The methods disagree on it if two put it in opposite orders, each by more than any stated margin, and it's otherwise too close to tell if one is within that margin. Signs are counted likewise. A percentage is null where the mean size is within the margin. Agreement between methods doesn't show that they're right.", "quantities": [{"quantity": "the change that the defect makes in an atom's Al 2p binding energy, in eV", "methods_and_checks": ["XPS binding energies by ΔSCF in VASP 6.6.1, with plane waves to 420 eV and PAW potentials, in the meta-GGA r²SCAN, the meta-GGA LAK and the GGA PBEsol, each self-consistent. A binding energy is the total energy with one core electron taken from one atom, less the ground state's, with the atoms held. The valence electrons relax about the hole. The hole is spherical and has no spin, and the other core electrons are frozen, so there are no multiplets, spin–orbit splittings, satellites or widths. The structures were relaxed beforehand in our DFT code's r²SCAN. The runs have the one k-point (¼, ¼, 0), 0.2 eV of Gaussian smearing and no spin. The electron goes to the Fermi level, so the cell stays neutral. The hole's periodic images are removed by this study's own model of a Gaussian charge between grounded plates, with the oxide's calculated optical permittivity. The metal's electrons screen the hole, partly on its own atom, whose gain is counted in the bands within about 1 eV of the Fermi level. Holes are made only in the metal and within about 5.5 Å of it, since in so small a cell a further one and its images can pull the oxide's conduction band down to the Fermi level. The defect has the lowest form that a search found near its site, from starts that were built by rule or proposed by learned potentials. It's named as it was built, and its bonds show what it became. Only a few of the added and near atoms have a hole. Most near ones were picked for a bond to an added atom or for the largest change of their potential in our DFT code, so they aren't typical. The Fermi level sets its charge. Its own images are removed by that model too, with the static permittivity and a charge that is fitted to the far atoms' levels. Each binding energy is calculated as a difference from the same line in a gas, and put on an absolute scale by the measured Al 2p at 79.33 eV in Al(C₅H₇O₂)₃ (as given in Schaaf, Lawrence Berkeley Laboratory preprint LBL-4176, 1975, on an old scale that is probably about 0.2 eV low). A shift uses no measured value. Against measurements, this study's HSE06 values (r²SCAN's at metals) were off on average by 0.32 eV (28.4%) in 55 shifts of atoms at interfaces or defects (with the right sign in 50 of the 51 of 0.3 eV or more), 0.33 eV (12.1%) in 16 shifts between layers (with the right sign in 16 of the 16 of 0.3 eV or more) and 0.42 eV (42% of a typical shift of 1 eV) in 38 lines counted from another element's or from a metal's Fermi level. Our marks are 25% with nine right signs in ten for each of the first two groups, and 0.5 eV for the third. By those, the first misses. Without GeO₂'s values, whose miss led us to change Ge's PAW file, the first group was 0.29 eV (26.6%) off, and the first misses. 49 more measured values have no calculated one. A measured peak's assignment to a bonding is itself often inferred, and some were measured on another shell, as Ga's and Ge's 3d. As a test of the frozen core, HSE06's shifts between gas molecules were set against all-electron ΔSCF in PySCF: Al 2p was, on average over 2 shifts, 0.15 eV (12%) off. Each value is one atom's, in one small model, and atoms of one bonding differ by a few tenths of an eV in a glass. The core is frozen but for the hole."], "members": [{"member": "Cl in place of O (built at O244), 1.8 Å into the amorphous Al₂O₃ from the electrode's outer plane at interface 1: Al141, 3.3 Å from the defect's centre, with bonds to three O and one W", "note": "With the defect, Cl260 lies 2.8 Å from the site of O244, on which it was put; 17 bonds beyond the defect's own atoms have formed or broken, so the changes include a rearrangement of the stack.", "r²SCAN": -1.49, "LAK": -1.56, "PBEsol": -1.34}, {"member": "F in place of O (built at O244), 1.8 Å into the amorphous Al₂O₃ from the electrode's outer plane at interface 1: Al141, bonded to the added F, with bonds to four O and one F", "note": "With the defect, F260 lies 1.9 Å from the site of O244, on which it was put; 4 bonds beyond the defect's own atoms have formed or broken, so the changes include a rearrangement of the stack.", "r²SCAN": 0.04, "LAK": 0.05, "PBEsol": 0.03}, {"member": "H in place of O (built at O244), 1.5 Å into the amorphous Al₂O₃ from the electrode's outer plane at interface 1: Al141, bonded to the added H, with bonds to four O and one H", "note": "With the defect, O246 lies 1.6 Å from its own site in the clean stack; H260 lies 1.8 Å from the site of O244, on which it was put; 4 bonds beyond the defect's own atoms have formed or broken, so the changes include a rearrangement of the stack.", "r²SCAN": -0.25, "LAK": -0.28, "PBEsol": -0.25}, {"member": "N in place of O (built at O244), 1.2 Å outside the electrode's outer plane at interface 1: Al141, bonded to the added N, with bonds to three O and one N", "r²SCAN": -0.67, "LAK": -0.68, "PBEsol": -0.64}], "agreement": {"margin": 0.1, "all methods": {"on_each_member's_sign": {"agree": 3, "disagree": 0, "too_close_to_tell": 1}, "on_each_pair's_order": {"agree": 6, "disagree": 0}}, "LAK against r²SCAN": {"on_each_member's_sign": {"agree": 3, "disagree": 0, "too_close_to_tell": 1}, "on_each_pair's_order": {"agree": 6, "disagree": 0}, "mean_difference": -0.025, "mean_absolute_difference_as_percent_of_the_mean_size": 4.9, "mean_absolute_difference_in_changes_between_members_as_percent_of_their_mean_size": 5.2}, "PBEsol against r²SCAN": {"on_each_member's_sign": {"agree": 3, "disagree": 0, "too_close_to_tell": 1}, "on_each_pair's_order": {"agree": 6, "disagree": 0}, "mean_difference": 0.0425, "mean_absolute_difference_as_percent_of_the_mean_size": 7.8, "mean_absolute_difference_in_changes_between_members_as_percent_of_their_mean_size": 10.2}}}, {"quantity": "the change that the defect makes in an atom's O 1s binding energy, in eV", "methods_and_checks": ["XPS binding energies by ΔSCF in VASP 6.6.1, with plane waves to 420 eV and PAW potentials, in the meta-GGA r²SCAN, the meta-GGA LAK and the GGA PBEsol, each self-consistent. A binding energy is the total energy with one core electron taken from one atom, less the ground state's, with the atoms held. The valence electrons relax about the hole. The hole is spherical and has no spin, and the other core electrons are frozen, so there are no multiplets, spin–orbit splittings, satellites or widths. The structures were relaxed beforehand in our DFT code's r²SCAN. The runs have the one k-point (¼, ¼, 0), 0.2 eV of Gaussian smearing and no spin. The electron goes to the Fermi level, so the cell stays neutral. The hole's periodic images are removed by this study's own model of a Gaussian charge between grounded plates, with the oxide's calculated optical permittivity. The metal's electrons screen the hole, partly on its own atom, whose gain is counted in the bands within about 1 eV of the Fermi level. Holes are made only in the metal and within about 5.5 Å of it, since in so small a cell a further one and its images can pull the oxide's conduction band down to the Fermi level. The defect has the lowest form that a search found near its site, from starts that were built by rule or proposed by learned potentials. It's named as it was built, and its bonds show what it became. Only a few of the added and near atoms have a hole. Most near ones were picked for a bond to an added atom or for the largest change of their potential in our DFT code, so they aren't typical. The Fermi level sets its charge. Its own images are removed by that model too, with the static permittivity and a charge that is fitted to the far atoms' levels. Each binding energy is calculated as a difference from the same line in a gas, and put on an absolute scale by the measured O 1s at 539.9 eV in H₂O (as given in Huang, J. Chem. Theory Comput., 20, 7990, 2024). A shift uses no measured value. Against measurements, this study's HSE06 values (r²SCAN's at metals) were off on average by 0.32 eV (28.4%) in 55 shifts of atoms at interfaces or defects (with the right sign in 50 of the 51 of 0.3 eV or more), 0.33 eV (12.1%) in 16 shifts between layers (with the right sign in 16 of the 16 of 0.3 eV or more) and 0.42 eV (42% of a typical shift of 1 eV) in 38 lines counted from another element's or from a metal's Fermi level. Our marks are 25% with nine right signs in ten for each of the first two groups, and 0.5 eV for the third. By those, the first misses. Without GeO₂'s values, whose miss led us to change Ge's PAW file, the first group was 0.29 eV (26.6%) off, and the first misses. 49 more measured values have no calculated one. A measured peak's assignment to a bonding is itself often inferred, and some were measured on another shell, as Ga's and Ge's 3d. Of the shifts in the first two groups, O's 12 were 0.50 eV (32.1%) off. As a test of the frozen core, HSE06's shifts between gas molecules were set against all-electron ΔSCF in PySCF: O 1s was, on average over 15 shifts, 0.02 eV (1%) off. Each value is one atom's, in one small model, and atoms of one bonding differ by a few tenths of an eV in a glass. The core is frozen but for the hole."], "members": [{"member": "Cl in place of O (built at O244), 1.8 Å into the amorphous Al₂O₃ from the electrode's outer plane at interface 1: O246, 3.0 Å from the defect's centre, with bonds to three W and one Al", "note": "With the defect, Cl260 lies 2.8 Å from the site of O244, on which it was put; 17 bonds beyond the defect's own atoms have formed or broken, so the changes include a rearrangement of the stack.", "r²SCAN": 0.82, "LAK": 0.79, "PBEsol": 0.8}, {"member": "F in place of O (built at O244), 1.8 Å into the amorphous Al₂O₃ from the electrode's outer plane at interface 1: O121, 2.4 Å from the defect's centre, with bonds to three Al", "note": "With the defect, F260 lies 1.9 Å from the site of O244, on which it was put; 4 bonds beyond the defect's own atoms have formed or broken, so the changes include a rearrangement of the stack.", "r²SCAN": -0.49, "LAK": -0.51, "PBEsol": -0.41}, {"member": "H in place of O (built at O244), 1.5 Å into the amorphous Al₂O₃ from the electrode's outer plane at interface 1: O246, 2.8 Å from the defect's centre, with bonds to two Al and two W", "note": "With the defect, O246 lies 1.6 Å from its own site in the clean stack; H260 lies 1.8 Å from the site of O244, on which it was put; 4 bonds beyond the defect's own atoms have formed or broken, so the changes include a rearrangement of the stack.", "r²SCAN": 0.74, "LAK": 0.75, "PBEsol": 0.67}, {"member": "N in place of O (built at O244), 1.2 Å outside the electrode's outer plane at interface 1: O121, 2.8 Å from the defect's centre, with bonds to three Al", "r²SCAN": -0.2, "LAK": -0.19, "PBEsol": -0.19}], "agreement": {"margin": 0.1, "all methods": {"on_each_member's_sign": {"agree": 4, "disagree": 0}, "on_each_pair's_order": {"agree": 5, "disagree": 0, "too_close_to_tell": 1}}, "LAK against r²SCAN": {"on_each_member's_sign": {"agree": 4, "disagree": 0}, "on_each_pair's_order": {"agree": 5, "disagree": 0, "too_close_to_tell": 1}, "mean_difference": -0.0075, "mean_absolute_difference_as_percent_of_the_mean_size": 3.1, "mean_absolute_difference_in_changes_between_members_as_percent_of_their_mean_size": 3.1}, "PBEsol against r²SCAN": {"on_each_member's_sign": {"agree": 4, "disagree": 0}, "on_each_pair's_order": {"agree": 5, "disagree": 0, "too_close_to_tell": 1}, "mean_difference": 0.0, "mean_absolute_difference_as_percent_of_the_mean_size": 8.0, "mean_absolute_difference_in_changes_between_members_as_percent_of_their_mean_size": 9.9}}}, {"quantity": "the change that the defect makes in an atom's W 4f binding energy, in eV", "methods_and_checks": ["XPS binding energies by ΔSCF in VASP 6.6.1, with plane waves to 420 eV and PAW potentials, in the meta-GGA r²SCAN, the meta-GGA LAK and the GGA PBEsol, each self-consistent. A binding energy is the total energy with one core electron taken from one atom, less the ground state's, with the atoms held. The valence electrons relax about the hole. The hole is spherical and has no spin, and the other core electrons are frozen, so there are no multiplets, spin–orbit splittings, satellites or widths. The structures were relaxed beforehand in our DFT code's r²SCAN. The runs have the one k-point (¼, ¼, 0), 0.2 eV of Gaussian smearing and no spin. The electron goes to the Fermi level, so the cell stays neutral. The hole's periodic images are removed by this study's own model of a Gaussian charge between grounded plates, with the oxide's calculated optical permittivity. The metal's electrons screen the hole, partly on its own atom, whose gain is counted in the bands within about 1 eV of the Fermi level. Holes are made only in the metal and within about 5.5 Å of it, since in so small a cell a further one and its images can pull the oxide's conduction band down to the Fermi level. The defect has the lowest form that a search found near its site, from starts that were built by rule or proposed by learned potentials. It's named as it was built, and its bonds show what it became. Only a few of the added and near atoms have a hole. Most near ones were picked for a bond to an added atom or for the largest change of their potential in our DFT code, so they aren't typical. The Fermi level sets its charge. Its own images are removed by that model too, with the static permittivity and a charge that is fitted to the far atoms' levels. Each binding energy is calculated as a difference from the same line in a gas, and put on an absolute scale by the measured W 4f₇/₂ at 37.92 eV in W(CO)₆ (as given in Chen, Lawrence Berkeley Laboratory preprint LBL-11443, 1980). A shift uses no measured value. Against measurements, this study's HSE06 values (r²SCAN's at metals) were off on average by 0.32 eV (28.4%) in 55 shifts of atoms at interfaces or defects (with the right sign in 50 of the 51 of 0.3 eV or more), 0.33 eV (12.1%) in 16 shifts between layers (with the right sign in 16 of the 16 of 0.3 eV or more) and 0.42 eV (42% of a typical shift of 1 eV) in 38 lines counted from another element's or from a metal's Fermi level. Our marks are 25% with nine right signs in ten for each of the first two groups, and 0.5 eV for the third. By those, the first misses. Without GeO₂'s values, whose miss led us to change Ge's PAW file, the first group was 0.29 eV (26.6%) off, and the first misses. 49 more measured values have no calculated one. A measured peak's assignment to a bonding is itself often inferred, and some were measured on another shell, as Ga's and Ge's 3d. Of the shifts in the first two groups, W's 3 were 0.08 eV (22%) off, too small. As a test of the frozen core, HSE06's shifts between gas molecules were set against all-electron ΔSCF in PySCF: W 4f was, in one shift, 0.20 eV (5%) too large. Each value is one atom's, in one small model, and atoms of one bonding differ by a few tenths of an eV in a glass. The core is frozen but for the hole."], "members": [{"member": "Cl in place of O (built at O244), 1.8 Å into the amorphous Al₂O₃ from the electrode's outer plane at interface 1: W75, 4.6 Å from the defect's centre, with bonds to eight W and two O", "note": "With the defect, Cl260 lies 2.8 Å from the site of O244, on which it was put; 17 bonds beyond the defect's own atoms have formed or broken, so the changes include a rearrangement of the stack.", "r²SCAN": -0.56, "LAK": -0.58, "PBEsol": -0.53}, {"member": "F in place of O (built at O244), 1.8 Å into the amorphous Al₂O₃ from the electrode's outer plane at interface 1: W75, 3.6 Å from the defect's centre, with bonds to ten W and two O", "note": "With the defect, F260 lies 1.9 Å from the site of O244, on which it was put; 4 bonds beyond the defect's own atoms have formed or broken, so the changes include a rearrangement of the stack.", "r²SCAN": -0.48, "LAK": -0.52, "PBEsol": -0.42}, {"member": "H in place of O (built at O244), 1.5 Å into the amorphous Al₂O₃ from the electrode's outer plane at interface 1: W72, bonded to the added H, with bonds to ten W and one H", "note": "With the defect, O246 lies 1.6 Å from its own site in the clean stack; H260 lies 1.8 Å from the site of O244, on which it was put; 4 bonds beyond the defect's own atoms have formed or broken, so the changes include a rearrangement of the stack.", "r²SCAN": -0.51, "LAK": -0.53, "PBEsol": -0.46}, {"member": "N in place of O (built at O244), 1.2 Å outside the electrode's outer plane at interface 1: W75, bonded to the added N, with bonds to six W, two O and one N", "r²SCAN": -0.09, "LAK": -0.08, "PBEsol": -0.09}], "agreement": {"margin": 0.1, "all methods": {"on_each_member's_sign": {"agree": 3, "disagree": 0, "too_close_to_tell": 1}, "on_each_pair's_order": {"agree": 3, "disagree": 0, "too_close_to_tell": 3}}, "LAK against r²SCAN": {"on_each_member's_sign": {"agree": 3, "disagree": 0, "too_close_to_tell": 1}, "on_each_pair's_order": {"agree": 3, "disagree": 0, "too_close_to_tell": 3}, "mean_difference": -0.0175, "mean_absolute_difference_as_percent_of_the_mean_size": 5.5, "mean_absolute_difference_in_changes_between_members_as_percent_of_their_mean_size": 10.4}, "PBEsol against r²SCAN": {"on_each_member's_sign": {"agree": 3, "disagree": 0, "too_close_to_tell": 1}, "on_each_pair's_order": {"agree": 3, "disagree": 0, "too_close_to_tell": 3}, "mean_difference": 0.035, "mean_absolute_difference_as_percent_of_the_mean_size": 8.5, "mean_absolute_difference_in_changes_between_members_as_percent_of_their_mean_size": 13.9}}}]}